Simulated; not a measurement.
{"series": "CH3NC(CH3)NCH* → CH3NC(CH3)N* + CH*, on the clean faces of conductors", "what_changes": "the face", "about": "These values are gathered from the members' own records, and the series may have further members that aren't given here. A pair of members is compared in the methods that have both. The methods disagree on it if two put it in opposite orders, each by more than any stated margin, and it's otherwise too close to tell if one is within that margin. Signs are counted likewise. A percentage is null where the mean size is within the margin. Agreement between methods doesn't show that they're right.", "quantities": [{"quantity": "the reaction's energy, in eV", "methods_and_checks": ["Plane-wave PAW DFT. rev-vdW-DF2 made the structures and vibrations, from starts that learned potentials proposed, and r²SCAN+rVV10, optB88-vdW and RPBE are single points on those structures. optB88-vdW is close kin to rev-vdW-DF2, so their agreement shows little, and RPBE has no dispersion, so it binds large fragments too weakly. A star marks what is adsorbed. Each fragment is alone in its cell on a clean face, where a film that grows is crowded and rough. Energies are electronic, with no zero-point energy unless they say so. Against 9 binding energies of H, O and small molecules on Ru, Rh and Ir, derived from measurements, the mean absolute error was 0.33 eV (29% of the mean size) in rev-vdW-DF2, 0.49 (43%) in r²SCAN+rVV10, 0.33 (29%) in optB88-vdW and 0.29 (25%) in RPBE. In rev-vdW-DF2, all of them were too strong. RPBE's error is mostly that of NH₃ and two alkanes, which it binds too weakly or not at all. In rev-vdW-DF2, 7 differences between them of over 0.2 eV (0.61 on average) were 25% off, and 100% had the right sign. So rev-vdW-DF2 missed our pass mark (0.2 eV and 25%, with differences under 50% off and 85% right in sign). Trends between faces are barely tested. No measured case had a halogen, a precursor or a large ligand, or was on Mo or a compound."], "members": [{"member": "CsCl-type RuSi(110)", "rev-vdW-DF2": 0.14, "r²SCAN+rVV10": 0.04, "optB88-vdW": 0.11, "RPBE": 0.3}, {"member": "NiAl(100)", "rev-vdW-DF2": -1.32, "r²SCAN+rVV10": -1.49, "optB88-vdW": -1.4, "RPBE": -1.35}, {"member": "RuAl(100)", "note": "CH3NC(CH3)N* had the program's warning on its electronic state: density in vacuum.", "rev-vdW-DF2": -0.21, "r²SCAN+rVV10": -0.15, "optB88-vdW": -0.28, "RPBE": -0.37}], "agreement": {"margin": 0.05, "all methods but RPBE": {"on_each_member's_sign": {"agree": 2, "disagree": 0, "too_close_to_tell": 1}, "on_each_pair's_order": {"agree": 3, "disagree": 0}}, "all methods": {"on_each_member's_sign": {"agree": 2, "disagree": 0, "too_close_to_tell": 1}, "on_each_pair's_order": {"agree": 3, "disagree": 0}}, "r²SCAN+rVV10 against rev-vdW-DF2": {"on_each_member's_sign": {"agree": 2, "disagree": 0, "too_close_to_tell": 1}, "on_each_pair's_order": {"agree": 3, "disagree": 0}, "mean_difference": -0.07, "mean_absolute_difference_as_percent_of_the_mean_size": 19.8, "mean_absolute_difference_in_changes_between_members_as_percent_of_their_mean_size": 15.8}, "optB88-vdW against rev-vdW-DF2": {"on_each_member's_sign": {"agree": 3, "disagree": 0}, "on_each_pair's_order": {"agree": 3, "disagree": 0}, "mean_difference": -0.06, "mean_absolute_difference_as_percent_of_the_mean_size": 10.8, "mean_absolute_difference_in_changes_between_members_as_percent_of_their_mean_size": 3.4}, "RPBE against rev-vdW-DF2": {"on_each_member's_sign": {"agree": 3, "disagree": 0}, "on_each_pair's_order": {"agree": 3, "disagree": 0}, "mean_difference": -0.01, "mean_absolute_difference_as_percent_of_the_mean_size": 21.0, "mean_absolute_difference_in_changes_between_members_as_percent_of_their_mean_size": 21.9}}}, {"quantity": "the barrier, as the rise from the reactants to the highest of them, the top and the products, in eV", "methods_and_checks": ["Plane-wave PAW DFT. rev-vdW-DF2 made the structures and vibrations, from starts that learned potentials proposed, and r²SCAN+rVV10, optB88-vdW and RPBE are single points on those structures. optB88-vdW is close kin to rev-vdW-DF2, so their agreement shows little, and RPBE has no dispersion, so it binds large fragments too weakly. A star marks what is adsorbed. Each fragment is alone in its cell on a clean face, where a film that grows is crowded and rough. Energies are electronic, with no zero-point energy unless they say so. Against 15 barriers of small molecules on Ru, Rh, Ir and NiAl, derived from measurements (three are those of functionals that match molecular beams, one of them RPBE), the mean absolute error was 0.41 eV (46% of the mean size) in rev-vdW-DF2, 0.50 (55%) in r²SCAN+rVV10, 0.35 (39%) in optB88-vdW and 0.16 (18%) in RPBE. On average rev-vdW-DF2 put the 7 from the gas 0.56 eV (77%) too low, the 5 splittings on the surface 0.29 eV (31%) too low and the 3 recombinations 0.28 eV (22%) too high. In rev-vdW-DF2, 29 differences between them of over 0.2 eV (0.87 on average) were 58% off, and 86% had the right sign. So rev-vdW-DF2 missed our pass mark (0.2 eV and 25%, with differences under 50% off and 85% right in sign). RPBE met it. Trends between faces are barely tested. No measured case had a halogen, a precursor or a large ligand, or was on Mo or a silicide."], "members": [{"member": "CsCl-type RuSi(110)", "rev-vdW-DF2": 0.95, "r²SCAN+rVV10": 0.93, "optB88-vdW": 0.92, "RPBE": 1.06}, {"member": "NiAl(100)", "rev-vdW-DF2": 0.63, "r²SCAN+rVV10": 0.61, "optB88-vdW": 0.58, "RPBE": 0.67}, {"member": "RuAl(100)", "note": "CH3NC(CH3)N* had the program's warning on its electronic state: density in vacuum.", "rev-vdW-DF2": 1.03, "r²SCAN+rVV10": 1.1, "optB88-vdW": 0.97, "RPBE": 0.91}], "agreement": {"margin": 0.05, "all methods but RPBE": {"on_each_member's_sign": {"agree": 3, "disagree": 0}, "on_each_pair's_order": {"agree": 2, "disagree": 0, "too_close_to_tell": 1}}, "all methods": {"on_each_member's_sign": {"agree": 3, "disagree": 0}, "on_each_pair's_order": {"agree": 2, "disagree": 1}}, "r²SCAN+rVV10 against rev-vdW-DF2": {"on_each_member's_sign": {"agree": 3, "disagree": 0}, "on_each_pair's_order": {"agree": 3, "disagree": 0}, "mean_difference": 0.01, "mean_absolute_difference_as_percent_of_the_mean_size": 4.2, "mean_absolute_difference_in_changes_between_members_as_percent_of_their_mean_size": 22.5}, "optB88-vdW against rev-vdW-DF2": {"on_each_member's_sign": {"agree": 3, "disagree": 0}, "on_each_pair's_order": {"agree": 2, "disagree": 0, "too_close_to_tell": 1}, "mean_difference": -0.0467, "mean_absolute_difference_as_percent_of_the_mean_size": 5.4, "mean_absolute_difference_in_changes_between_members_as_percent_of_their_mean_size": 7.5}, "RPBE against rev-vdW-DF2": {"on_each_member's_sign": {"agree": 3, "disagree": 0}, "on_each_pair's_order": {"agree": 2, "disagree": 1}, "mean_difference": 0.01, "mean_absolute_difference_as_percent_of_the_mean_size": 10.3, "mean_absolute_difference_in_changes_between_members_as_percent_of_their_mean_size": 57.5}}}]}